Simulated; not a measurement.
{"material": "amorphous Zr₀.₈Er₀.₂O₁.₉ on monolayer MoS₂", "family": "amorphous insulators on monolayer channels", "design": {"channel": "MoS2", "host": "Zr", "guest": "Er", "share": 0.2, "nitrogen": 0}, "what": "one cell of amorphous Zr₀.₈Er₀.₂O₁.₉", "formula": "Er6Zr24O57", "method": "Quenched from the melt with the learned potential PET-MAD, which also gave the vibrations, and relaxed with its cell in r²SCAN (our DFT code). The gap with vibrations is from one snapshot, so its difference from the gap at rest is noisy. A gap is at Γ. It passes over one filled level for every 20 anions, and up to as many empty ones that are spread over fewer than ten atoms. The optical permittivity is from r²SCAN in VASP.", "check_against_measurements": {"summary": "This method failed its check, against 20 barriers for holes by photoemission on MoS₂ and WS₂ of one or more layers. A change of insulator was 1.31 eV off (root mean square), where 0.5 was allowed and predicting no change gives 1.28. The values were 1.0 eV off, and the worst, one each of TiO₂ and ZnO, 2.5 eV. Three changes of channel on silica were 0.95 eV off, against 0.57. Six conduction edges by internal photoemission were from 0.4 eV too low to 1.4 eV too high. These figures are from before hydrogen was tethered to the anions in the melt. The channel's gap, which the barrier for electrons subtracts, is unchecked, as are the density, the permittivity and the bonds.", "properties": {}}, "known_limit": "Where our DFT code holds a lanthanide's 4f shell in the core, it uses pslibrary's PAW files with an added f projector. That projector was set by agreement with VASP, so a repeat in VASP isn't wholly independent.", "caveats": ["The learned potential treated Er as Y. DFT has Er with its 4f shell in the core, so the edges leave out any 4f levels.", "By our own rule, a cell is partly crystallised if its cations' strongest Bragg peak is over half a perfect crystal's. Glassy ones have 0.15 to 0.4 of it, and some lie between.", "The hybrid's gaps of these glasses can miss those of real films by about 2 eV either way. Silica's is 9.9 eV against a measured 8.9 (Afanas'ev and Stesmans, 2000)."], "quench_ps": 13.8, "partly_crystallised": false, "density_g_cm3": 6.22, "optical_permittivity_zz": 4.463, "gap_ev": {"r2scan": 4.38, "hse06": 5.303, "dielectric_dependent_pbe0": 5.821, "dielectric_dependent_pbe0_with_vibrations": 5.7}, "cations": {"Er": {"anions_around": 7.333, "median_bond_angstrom": 2.306}, "Zr": {"anions_around": 6.667, "median_bond_angstrom": 2.144}}, "largest_force_left_ev_angstrom": 0.014, "structure_from_learned_potential": {"lattice_angstrom": [[10.326, 0.0, 0.0], [0.0, 10.326, 0.0], [0.0, 0.0, 10.326]], "sites_fractional": [["Zr", 0.3509, 0.3133, 0.9526], ["O", 0.1866, 0.3737, 0.4861], ["Zr", 0.4895, 0.0268, 0.1191], ["Zr", 0.6528, 0.308, 0.1224], ["O", 0.457, 0.7098, 0.7892], ["Er", 0.2622, 0.4036, 0.2683], ["Zr", 0.3388, 0.8417, 0.8862], ["O", 0.5385, 0.6258, 0.2555], ["O", 0.4575, 0.404, 0.1477], ["Er", 0.7239, 0.8436, 0.8969], ["Zr", 0.0272, 0.8002, 0.765], ["O", 0.3485, 0.1233, 0.2368], ["Zr", 0.0715, 0.6756, 0.0694], ["O", 0.2218, 0.1249, 0.5363], ["O", 0.9953, 0.1954, 0.6629], ["O", 0.8894, 0.4081, 0.5074], ["O", 0.5081, 0.1955, 0.9926], ["O", 0.6922, 0.6353, 0.7855], ["O", 0.1623, 0.9524, 0.7721], ["Zr", 0.83, 0.2938, 0.703], ["O", 0.0348, 0.1113, 0.2867], ["Er", 0.0271, 0.2317, 0.4592], ["O", 0.0265, 0.9189, 0.5337], ["O", 0.9361, 0.273, 0.8874], ["O", 0.8782, 0.7472, 0.6362], ["Zr", 0.8805, 0.4927, 0.3182], ["Zr", 0.2098, 0.5677, 0.5402], ["O", 0.2304, 0.2237, 0.8159], ["O", 0.1766, 0.7337, 0.6406], ["O", 0.6589, 0.4051, 0.6294], ["O", 0.7461, 0.9278, 0.0922], ["Zr", 0.2341, 0.9346, 0.5686], ["O", 0.3976, 0.7397, 0.0543], ["O", 0.0448, 0.0956, 0.0331], ["Zr", 0.8946, 0.022, 0.1624], ["Zr", 0.8192, 0.9458, 0.5733], ["O", 0.5289, 0.9509, 0.9307], ["Zr", 0.8129, 0.5463, 0.9394], ["O", 0.2056, 0.6081, 0.1882], ["O", 0.9088, 0.96, 0.7854], ["O", 0.1654, 0.743, 0.9106], ["O", 0.5184, 0.8885, 0.246], ["O", 0.68, 0.376, 0.3199], ["O", 0.301, 0.9779, 0.035], ["O", 0.199, 0.3027, 0.0832], ["Zr", 0.0216, 0.8035, 0.3564], ["Er", 0.7009, 0.7802, 0.2608], ["O", 0.3837, 0.4986, 0.9172], ["Zr", 0.5076, 0.5835, 0.0559], ["O", 0.6589, 0.9393, 0.7109], ["O", 0.8593, 0.9156, 0.338], ["O", 0.4892, 0.1378, 0.5933], ["O", 0.0474, 0.8693, 0.1553], ["O", 0.7115, 0.1793, 0.8005], ["O", 0.9123, 0.7252, 0.9198], ["O", 0.7437, 0.6065, 0.4115], ["Zr", 0.549, 0.5065, 0.4104], ["O", 0.56, 0.6176, 0.5756], ["O", 0.4591, 0.2987, 0.7729], ["Er", 0.6096, 0.192, 0.429], ["O", 0.0101, 0.5027, 0.0029], ["O", 0.7937, 0.137, 0.5252], ["O", 0.6688, 0.8559, 0.4836], ["Zr", 0.3395, 0.2739, 0.6039], ["O", 0.8801, 0.4805, 0.7575], ["O", 0.0314, 0.3742, 0.2703], ["O", 0.61, 0.1452, 0.225], ["O", 0.3425, 0.4766, 0.6553], ["Zr", 0.5172, 0.506, 0.7558], ["Zr", 0.1881, 0.0401, 0.1854], ["O", 0.4436, 0.338, 0.4364], ["O", 0.9159, 0.67, 0.2229], ["Zr", 0.5249, 0.8144, 0.6194], ["Zr", 0.9935, 0.3121, 0.0715], ["Zr", 0.542, 0.1044, 0.788], ["O", 0.3928, 0.9426, 0.7139], ["Er", 0.3576, 0.7543, 0.279], ["O", 0.1999, 0.8939, 0.3435], ["O", 0.8295, 0.202, 0.126], ["O", 0.632, 0.443, 0.9441], ["O", 0.0459, 0.6198, 0.4314], ["Zr", 0.0622, 0.1197, 0.8282], ["O", 0.6825, 0.677, 0.0423], ["O", 0.8121, 0.4404, 0.1214], ["O", 0.3435, 0.5733, 0.4017], ["Zr", 0.7822, 0.578, 0.6104], ["O", 0.3839, 0.8284, 0.4897]]}, "structure_after_r2scan": {"lattice_angstrom": [[10.43, 0.014, -0.088], [0.014, 10.402, -0.014], [-0.088, -0.014, 10.103]], "sites_fractional": [["Zr", 0.3532, 0.3163, 0.9534], ["O", 0.1915, 0.3745, 0.4815], ["Zr", 0.4829, 0.0323, 0.1256], ["Zr", 0.6571, 0.3038, 0.1235], ["O", 0.4568, 0.7073, 0.7891], ["Er", 0.262, 0.408, 0.2648], ["Zr", 0.3394, 0.8374, 0.8871], ["O", 0.5372, 0.6321, 0.2569], ["O", 0.455, 0.4068, 0.1492], ["Er", 0.7231, 0.8422, 0.902], ["Zr", 0.0277, 0.8044, 0.7594], ["O", 0.3386, 0.1375, 0.2289], ["Zr", 0.066, 0.6804, 0.067], ["O", 0.2223, 0.1238, 0.5325], ["O", 0.9983, 0.1949, 0.659], ["O", 0.8917, 0.4032, 0.5061], ["O", 0.5099, 0.196, 0.995], ["O", 0.6904, 0.6393, 0.7839], ["O", 0.1669, 0.9528, 0.7738], ["Zr", 0.8313, 0.2894, 0.6996], ["O", 0.032, 0.1034, 0.2985], ["Er", 0.0359, 0.2384, 0.4582], ["O", 0.0287, 0.9113, 0.5414], ["O", 0.9396, 0.2702, 0.8826], ["O", 0.8773, 0.7449, 0.6327], ["Zr", 0.8854, 0.4947, 0.3202], ["Zr", 0.2148, 0.5695, 0.5392], ["O", 0.236, 0.2189, 0.8139], ["O", 0.1825, 0.734, 0.6397], ["O", 0.6561, 0.4017, 0.6156], ["O", 0.7498, 0.9247, 0.0961], ["Zr", 0.238, 0.9339, 0.5672], ["O", 0.3963, 0.7307, 0.0529], ["O", 0.0514, 0.1009, 0.0389], ["Zr", 0.8946, 0.0235, 0.1666], ["Zr", 0.8179, 0.9447, 0.571], ["O", 0.5265, 0.9513, 0.9367], ["Zr", 0.8098, 0.55, 0.9408], ["O", 0.1992, 0.6149, 0.191], ["O", 0.9126, 0.9631, 0.7841], ["O", 0.1627, 0.7443, 0.9095], ["O", 0.5167, 0.8877, 0.2432], ["O", 0.6789, 0.3764, 0.3175], ["O", 0.2995, 0.9581, 0.0526], ["O", 0.1966, 0.3244, 0.0733], ["Zr", 0.02, 0.7994, 0.3598], ["Er", 0.6985, 0.7814, 0.2623], ["O", 0.3862, 0.4981, 0.9138], ["Zr", 0.5099, 0.5819, 0.0563], ["O", 0.6605, 0.9384, 0.7147], ["O", 0.858, 0.9117, 0.345], ["O", 0.4891, 0.1364, 0.5903], ["O", 0.0397, 0.8715, 0.1562], ["O", 0.709, 0.1831, 0.8], ["O", 0.9087, 0.728, 0.916], ["O", 0.7439, 0.6046, 0.4073], ["Zr", 0.548, 0.5047, 0.4072], ["O", 0.5598, 0.6164, 0.573], ["O", 0.4617, 0.2991, 0.7716], ["Er", 0.6137, 0.2053, 0.4383], ["O", 0.0043, 0.5076, 0.0005], ["O", 0.7903, 0.135, 0.5305], ["O", 0.6673, 0.8512, 0.4827], ["Zr", 0.3408, 0.272, 0.6005], ["O", 0.8693, 0.4764, 0.7591], ["O", 0.033, 0.3713, 0.2702], ["O", 0.6101, 0.1459, 0.2344], ["O", 0.3432, 0.4753, 0.6548], ["Zr", 0.5178, 0.5037, 0.7532], ["Zr", 0.1849, 0.036, 0.1927], ["O", 0.4427, 0.339, 0.4337], ["O", 0.9141, 0.6717, 0.2233], ["Zr", 0.5267, 0.8129, 0.6202], ["Zr", 0.9939, 0.3176, 0.0684], ["Zr", 0.5433, 0.1035, 0.7897], ["O", 0.3954, 0.9412, 0.714], ["Er", 0.3574, 0.7543, 0.2739], ["O", 0.1992, 0.888, 0.3463], ["O", 0.8297, 0.2008, 0.1211], ["O", 0.6315, 0.445, 0.943], ["O", 0.0432, 0.6147, 0.4345], ["Zr", 0.0673, 0.1184, 0.8267], ["O", 0.6819, 0.6794, 0.0449], ["O", 0.8145, 0.4379, 0.1211], ["O", 0.3438, 0.574, 0.3971], ["Zr", 0.7787, 0.5788, 0.6101], ["O", 0.3868, 0.8269, 0.4869]]}, "run_times": ["r²SCAN and HSE06 on the channel in our DFT code, 2 runs (3 to 12 atoms): 8 to 30 s each on 16 vCPUs (AMD EPYC, Intel Xeon).", "melt, quench and vibrations of the glass with PET-MAD, 6 runs (87 atoms): 1,726 to 1,826 s each on 4 vCPUs (AMD EPYC).", "r²SCAN relaxation of the glass in our DFT code, 6 runs (87 atoms): 86 to 186 s each on 16 vCPUs (AMD EPYC).", "levels of the glass in our DFT code, once with HSE06 and twice with dielectric-dependent PBE0, 6 runs (87 atoms): 162 to 444 s each on 16 vCPUs (AMD EPYC, Intel Xeon).", "melt and quench of the film with PET-MAD, 16 runs (128 atoms): 2,053 to 2,733 s each on 4 vCPUs (AMD EPYC).", "relaxation of the sheet on the film with PET-MAD and D3, 16 runs (164 atoms): 289 to 742 s each on 4 vCPUs (AMD EPYC, Intel Xeon).", "r²SCAN+rVV10 relaxation of the stack in our DFT code, 16 runs (164 atoms): 76 to 183 s each on 16 vCPUs (AMD EPYC, Intel Xeon)."]}